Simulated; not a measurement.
{"film": "amorphous In–Ga oxide (In:Ga = 3:1)", "defect": "an oxygen vacancy", "method": "Plane-wave PAW DFT in VASP 6.6.1, with the potentials In_d, Ga_d_GW, Zn, O and H, at 450 eV, in a periodic amorphous cell of about 72 metal atoms, made self-consistent at the one k-point (¼, ¼, ¼). Each run begins with a rough one in PBEsol, which in a charged cell gives a BRMIX warning, as it starts from neutral atoms. Every run is a single point at a structure that r²SCAN relaxed in our DFT code, in a cell that a learned potential had quenched. A defect's structure is a minimum from a search about one site. It needn't be the lowest there, nor its charge the stable one. The cell has one defect for about 100 O, and a uniform background cancels any charge. Its O are matched to the perfect film's by the least movement, which also names any vacant site, and a distance from the defect is from the nearest of that site and its H. The O K edge is the absorption of X-rays by one O's 1s electron, in the dipole approximation, as the mean of three polarisations. The cell is made self-consistent, without spin, with a whole 1s electron or half of one taken from that O and from the cell, in the meta-GGA r²SCAN or LAK. With that density held, the empty levels are found at four special k-points. A line's energy is its level, plus the cost in total energy of the whole hole in the same functional, plus one constant for each method, which puts crystalline ZnO's highest peak at 537.6 eV, the median of seven published spectra, which span 1.1 eV. Lines are Gaussians, 1 eV wide at half height, and there are no vibrations or excitations of a second electron. Everything is for 528 to 548 eV. The edge is where the cross-section first reaches 0.25 Mb, the mean energy is weighted by it, and a peak is a maximum that stands out by 3% of the highest. An initial-state shift is the depth of r²SCAN's 1s level with no hole, less the mean in the perfect cell. For that, the levels of the half of the atoms that lie furthest from the defect are aligned with the perfect cell's. The O is the hydroxyl's, or at a vacancy the one within 4 Å whose level the vacancy changes most, up or down. It's compared with the O at the same site of the perfect film. A film's spectrum would be the mean over all its O. In, Ga and Zn count as bonded to O within 2.65, 2.35 and 2.5 Å, and to H within 2.45, 2.2 and 2.25, and H to O within 1.3.", "film's_making": "The film is modelled by 8 cubic, periodic and stoichiometric cells of 180 atoms, with no surface and no hydrogen of their own. A learned potential cooled each from a melt, at 10 K/ps from 1,900 to 700 K, at no pressure. r²SCAN relaxed the cells to zero pressure, though a cube keeps a shear stress of about 1 GPa, and aged them: it put a vacancy (neutral, and +2) or a proton at each O, or a hydride beside each metal atom, relaxed, undid that and relaxed again, and kept any form that was over 0.04 eV lower with no O–O or metal–metal bond. A wider search can still find lower ones. A sputtered or ALD film isn't made so, and its structure may differ.", "known_errors": "At three sites in r²SCAN with a whole hole, a 3×3×3 mesh in place of the four k-points changed the cross-section by 1% on average, and moved the edge and peaks by at most 0.1 eV, though a faint peak can come or go. No larger cell was tried, and no second code has repeated a spectrum.", "lab_check": "Six measured peaks of crystalline β-Ga₂O₃, In₂O₃ and Mg(OH)₂ were compared with our nearest ones. On the scale that we had fixed beforehand, from the highest peaks of ZnO and MgO, r²SCAN's with a whole hole were 1.0 eV off on average, or 30% of the peaks' spacing, which misses our bar of 15%. That matched different peaks of MgO, so after seeing the spectra we set the scale here on ZnO alone. On it the miss is 0.5 eV (15%) with a whole hole in either functional, which is no fresh test. Half a hole does as well on the oxides, but gives no separate first peak in the hydroxide. The heights weren't checked, and we found no measured spectrum of a film like these or of a defect.", "series": "O K edges: oxygen vacancies in amorphous In–Ga oxide (In:Ga = 3:1)", "cell": {"name": "cell 2, site 136", "atoms_with_no_defect": "In54 Ga18 O108", "side_Å": 13.36, "film's_density_g/cm³": 6.51}, "charge": "0", "metals_about_the_vacant_site_in_the_perfect_film": "In3Ga", "atoms_within_4_Å_of_the_defect_or_described_below,_by_their_numbers_in_this_cell,_xyz_in_Å": "the vacant site: 0.00 0.00 0.00; Ga 63: 0.60 -0.06 -1.49; In 12: -0.54 -1.73 0.44; In 9: -2.10 1.06 -0.44; In 51: 1.38 0.16 2.02; O 117: -0.99 0.78 -2.33; O 140: 1.32 -1.86 1.41; O 107: 1.73 1.40 -1.62; O 77: -2.57 -1.10 -0.45; O 166: -1.71 1.87 1.48; O 129: -0.49 0.14 3.14; O 114: 1.57 -1.30 -2.49; O 80: 1.04 2.23 2.19; O 108: -0.81 -3.25 -0.93; O 136: -1.78 -2.17 2.06; O 155: -1.35 3.18 -0.74; O 172: 3.31 0.39 1.22; In 40: 0.03 2.75 -2.48; Ga 58: -2.34 0.75 2.93; In 41: 3.62 1.49 -0.49; Ga 67: -1.14 3.62 1.15", "O": "atom 166", "is": "the most changed O within 4 Å", "neighbours_(and_how_many_O_each_metal_has)": "Ga at 1.88 Å (4 O), Ga at 1.94 Å (5 O), In at 2.12 Å (5 O)", "from_the_defect_Å": 2.93, "in_the_perfect_film": "Ga at 1.86 Å (4 O), Ga at 1.92 Å (5 O), In at 2.14 Å (6 O)", "moved_from_there_Å": 0.13, "initial-state_shift_in_r²SCAN_eV": 0.19, "of_which_the_change_from_the_perfect_film_eV": 0.32, "absorption_in_the_perfect_film": {"cross-section_in_Mb_at_every_0.5_eV_from_528_eV": {"r²SCAN, whole hole": "0.00 0.00 0.00 0.00 0.00 0.01 0.06 0.16 0.32 0.55 0.89 1.01 0.91 0.79 0.61 0.51 0.52 0.47 0.45 0.48 0.55 0.68 0.77 0.78 0.73 0.66 0.64 0.67 0.63 0.54 0.47 0.50 0.60 0.62 0.53 0.44 0.38 0.40 0.42 0.44 0.41", "r²SCAN, half a hole": "0.00 0.00 0.00 0.00 0.01 0.04 0.10 0.18 0.28 0.48 0.78 0.98 1.02 0.93 0.78 0.67 0.55 0.49 0.50 0.53 0.63 0.78 0.85 0.82 0.78 0.73 0.74 0.77 0.76 0.68 0.61 0.69 0.79 0.75 0.63 0.51 0.49 0.50 0.53 0.53 0.46", "LAK, whole hole": "0.00 0.00 0.00 0.00 0.00 0.02 0.06 0.18 0.34 0.57 0.89 0.98 0.87 0.76 0.60 0.51 0.52 0.46 0.42 0.45 0.51 0.64 0.75 0.76 0.69 0.61 0.60 0.63 0.61 0.53 0.47 0.50 0.59 0.60 0.52 0.44 0.39 0.41 0.43 0.43 0.39"}, "peaks_in_eV_(and_Mb)": {"r²SCAN, whole hole": "533.4 (1.01), 539.3 (0.78), 541.5 (0.67), 544.3 (0.63)", "r²SCAN, half a hole": "533.8 (1.02), 539.0 (0.85), 541.6 (0.78), 544.1 (0.79), 547.2 (0.54)", "LAK, whole hole": "533.3 (0.99), 539.3 (0.77), 541.6 (0.63), 544.3 (0.61), 547.3 (0.43)"}, "edge_eV": {"r²SCAN, whole hole": 531.79, "r²SCAN, half a hole": 531.86, "LAK, whole hole": 531.74}, "mean_energy_eV": {"r²SCAN, whole hole": 539.21, "r²SCAN, half a hole": 539.5, "LAK, whole hole": 539.2}}, "absorption_with_the_defect": {"cross-section_in_Mb_at_every_0.5_eV_from_528_eV": {"r²SCAN, whole hole": "0.00 0.00 0.00 0.00 0.00 0.01 0.08 0.28 0.55 0.75 0.81 0.70 0.66 0.74 0.72 0.62 0.60 0.51 0.44 0.48 0.54 0.58 0.64 0.69 0.69 0.63 0.60 0.62 0.60 0.52 0.47 0.49 0.59 0.67 0.59 0.46 0.40 0.39 0.42 0.45 0.45", "r²SCAN, half a hole": "0.00 0.00 0.00 0.00 0.01 0.05 0.16 0.35 0.54 0.71 0.79 0.73 0.73 0.82 0.85 0.79 0.67 0.53 0.52 0.58 0.62 0.66 0.73 0.75 0.73 0.69 0.70 0.72 0.69 0.62 0.58 0.63 0.78 0.80 0.67 0.55 0.49 0.48 0.51 0.55 0.52", "LAK, whole hole": "0.00 0.00 0.00 0.00 0.00 0.02 0.10 0.30 0.57 0.76 0.79 0.66 0.64 0.72 0.71 0.63 0.59 0.50 0.42 0.46 0.50 0.54 0.61 0.67 0.66 0.59 0.56 0.59 0.58 0.51 0.47 0.49 0.57 0.65 0.58 0.46 0.41 0.40 0.43 0.44 0.44"}, "peaks_in_eV_(and_Mb)": {"r²SCAN, whole hole": "532.9 (0.82), 534.7 (0.76), 539.7 (0.70), 541.6 (0.63), 544.5 (0.67)", "r²SCAN, half a hole": "532.9 (0.79), 534.8 (0.85), 539.6 (0.76), 541.4 (0.72), 544.3 (0.82)", "LAK, whole hole": "532.8 (0.80), 534.7 (0.74), 539.7 (0.67), 541.6 (0.60), 544.5 (0.65)"}, "edge_eV": {"r²SCAN, whole hole": 531.44, "r²SCAN, half a hole": 531.25, "LAK, whole hole": 531.4}, "mean_energy_eV": {"r²SCAN, whole hole": 539.17, "r²SCAN, half a hole": 539.35, "LAK, whole hole": 539.16}}, "change_from_the_perfect_film_eV": {"edge": {"r²SCAN, whole hole": -0.35, "r²SCAN, half a hole": -0.61, "LAK, whole hole": -0.35}, "mean energy": {"r²SCAN, whole hole": -0.05, "r²SCAN, half a hole": -0.15, "LAK, whole hole": -0.04}}, "run_times": ["r²SCAN ground state, with core levels and field gradients, in VASP, 2 runs (179 to 180 atoms): 319 to 739 s each on 16 vCPUs (AMD EPYC).", "r²SCAN single point with a core hole, and its absorption at that density, in VASP, 2 runs (179 to 180 atoms): 1,430 to 2,645 s each on 16 vCPUs (AMD EPYC).", "r²SCAN single point with half a core hole, and its absorption at that density, in VASP, 2 runs (179 to 180 atoms): 2,602 to 3,216 s each on 16 vCPUs (AMD EPYC, Intel Xeon).", "LAK single point with a core hole, and its absorption at that density, in VASP, 2 runs (179 to 180 atoms): 2,274 to 2,842 s each on 16 vCPUs (AMD EPYC, Intel Xeon).", "LAK ground state, with core levels and field gradients, in VASP, 2 runs (179 to 180 atoms): 1,140 to 1,241 s each on 16 vCPUs (AMD EPYC, Intel Xeon)."]}